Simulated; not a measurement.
{"formula": "LaPd2As2", "space_group": "I4/mmm", "property": "relaxed structure and ground state", "method": {"name": "LDA", "program": "dft", "in_general": "The crystal is relaxed with density functional theory in a plane-wave PAW code, using LDA, the local density approximation, with spin. DFT starts from a learned potential's guess (PET-MAD or PET-OMat) where that lies near the starting structure, and from the starting structure too where the guess goes far. A few collinear magnetic orders are tried wherever a moment survives, and the relaxation keeps the starting symmetry unless such an order lowers it. All this is at 0 K, for perfectly ordered crystals, without zero-point energy, spin–orbit coupling, a Hubbard U or long-range dispersion forces.", "caveats": ["Its PAW files were made for PBE, and in tests two programs' LDA formation energies typically differed by 0.01 eV per atom, and by 0.02 in oxides."]}, "structure": {"cell": {"a": 4.249, "c": 10.278}, "sites": [["La", "2a", 0, 0, 0], ["Pd", "4d", 0, 0.5, 0.25], ["As", "4e", 0, 0, 0.3788]], "relaxed_in": "LDA", "starting_structure": "a calculated one from the Materials Project", "before_relaxation": {"space_group": "I4/mmm", "cell": {"a": 4.33, "c": 10.443}, "sites": [["La", "2a", 0, 0, 0], ["Pd", "4d", 0, 0.5, 0.25], ["As", "4e", 0, 0, 0.3796]]}}, "values": {"volume_Å3_per_atom": 18.56, "density_g_per_cm3": 8.98, "formation_energy_eV_per_atom": -0.948, "band_gap_eV": 0.0, "magnetic_order": "none"}, "notes_on_the_results": {"notes": ["Relaxed LaPd₂As₂: space group I4/mmm, 5 atoms in the primitive cell, 18.56 Å³ per atom, 8.98 g/cm³", "Neighbours: La has 8 As at 3.25 Å and 8 Pd at 3.33 Å [2 more As at 3.89 Å]. Pd has 4 As at 2.50 Å, 4 Pd at 3.00 Å and 4 La at 3.33 Å [PdAs₄ tetrahedron, angles 106 to 116°]. As has 1 As at 2.49 Å, 4 Pd at 2.50 Å and 4 La at 3.25 Å.", "Formation energy: −0.948 eV per atom, from double hcp La (space group P6_3/mmc), fcc Pd (space group Fm-3m) and grey As (space group R-3m).", "Magnetism: no moments. No lower state came from starting with parallel spins.", "Band gap (LDA): none, so it is a metal. The density of states at the Fermi level, averaged over about 0.1 eV, is 0.31 per eV per atom."]}, "run_times": {"this_calculation": ["LDA single point, 5 runs (5 atoms): from 5 s (400 k-points, light settings) to 21 s (128 k-points, spin-polarised) on 4 vCPUs (Intel Xeon), summing to 53 s.", "LDA relaxation, 2 runs (5 atoms, 5 steps): 13 s (972 k-points) and 14 s (400 k-points) on 4 vCPUs (Intel Xeon).", "LDA single point with band energies (5 atoms, 512 k-points, bands at 210 k-points): 10 s on 4 vCPUs (Intel Xeon).", "Together these used 6.0 vCPU-minutes."]}}